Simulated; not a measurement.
{"formula": "LiNi2O4", "space_group": "Imma", "property": "magnetic ground state among collinear orders", "method": {"name": "r²SCAN+U (U = 2.4 eV on Ni)", "program": "dft", "known_error": "On oxides and halides with a U in our tests, it told rightly whether a magnet has a net moment or is an antiferromagnet in 158 of 184, missed measured ordered moments by 0.3 μB on average, and gave an order to 10 of 11 that really have none. Its competing phases and elements may have used any of our builds. Put on one zero, their energies agreed within 0.13 meV per atom in nine of ten, but about one magnetic run in fifty ended in another state."}, "notes": ["The moments are spins alone, and a site's is that within a sphere whose radius is about 0.4 of its atom's shortest bond.", "A label such as Ni2 counts that element's sites, in the structure's order.", "In our tests on oxides, the gap in r²SCAN with a U missed measured ones by 0.5 eV on average, and was about as often too wide as too narrow."], "caution": "Some of these results are doubtful; see the notes after them.", "structure": {"cell": {"a": 5.569, "b": 5.575, "c": 8.325}, "sites": [["Li", "4e", 0, 0.25, 0.6379], ["Ni", "4a", 0, 0, 0], ["Ni", "4c", 0.25, 0.25, 0.25], ["O", "8h", 0, 0.0256, 0.2238], ["O", "8i", 0.2223, 0.25, 0.0009]], "relaxed_in": "r²SCAN+U (U = 2.4 eV on Ni)", "starting_structure": "a calculated one from the Materials Project"}, "values": {"magnetic_order": "ferromagnetic", "kind_of_order_is_decided_in_this_method": true, "net_moment_μB_per_formula_unit": 1.0, "magnetisation_T": 0.18, "site_moments_μB": {"Ni2": 0.95, "O1": -0.07, "O2": 0.08}, "list_of_orders": [{"order": "parallel spins", "energy_meV_per_magnetic_atom": 0}, {"order": "spins opposed in all of the Ni2–Ni2 pairs at 2.78 Å, all at 5.01 Å and none at 5.57 Å", "energy_meV_per_magnetic_atom": 3.5}, {"order": "spins opposed in none of the Ni2–Ni2 pairs at 2.78 Å, half at 5.01 Å and half at 5.57 Å", "energy_meV_per_magnetic_atom": 3.9}, {"order": "spins opposed in half of the Ni2–Ni2 pairs at 2.78 Å, none at 5.01 Å and half at 5.57 Å", "energy_meV_per_magnetic_atom": 5.1}]}, "ground_state": {"method": "r²SCAN+U", "program": "dft", "energy_above_hull_meV_per_atom": 0}, "notes_on_the_results": {"notes": ["By their coarse meshes of k-points, the list's energies can be several meV off.", "The crystal's relaxation began in space group P-1 with 14 atoms in the primitive cell, and ended within 0.03 Å of the higher symmetry of space group Imma.", "This is the lowest state found from ten collinear starts. The list's distances and energies, per magnetic atom, are from rougher runs with fewer k-points, on the structure relaxed from parallel spins. With the two compared states relaxed and with the full k-points, the best other state lies 3.5 meV per magnetic atom higher. The list leaves out further states, from +5.3 up. The atoms that count as magnetic here are half of the Ni.", "The electrons with a U may settle in several states, and this is the lowest that a search found in this cell."]}}